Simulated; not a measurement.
{"formula": "Ni3P2Se8", "space_group": "P-3m1", "property": "refractive index and optical absorption", "method": {"name": "r²SCAN+rVV10 by independent particles, moved to HSE06's gap, without excitons, local fields, phonons or spin–orbit coupling", "program": "dft"}, "notes": ["The onsets share the error of HSE06's gap. In our tests on eight compounds of Cr, Fe, Co or Ni without moments, HSE06's gap was always wider than the measured one, by 0.5 to 2.3 eV, about as much as it lay above plain r²SCAN's.", "Coordinates of k are in the reciprocal axes of the conventional cell."], "caution": "Some of these results are doubtful; see the notes after them.", "values": {"refractive_index_at_long_wavelengths": 3.1, "electronic_permittivity": 9.63, "refractive_index_at_589_nm": 3.87, "refractive_index_at_589_nm_by_polarisation": {"across c": 3.81, "along c": 3.99}, "birefringence_at_long_wavelengths": 0.408, "birefringence_at_589_nm": 0.176, "abbe_number": null, "onset_of_direct_absorption_at_1_per_μm_eV": 1.44, "onset_above_band_gap_eV": 0.04, "onset_of_direct_absorption_at_10_per_μm_eV": 1.93, "direct_absorption_at_589_nm_per_μm": 16, "efficiency_of_an_ideal_solar_cell_0.5_μm_thick_by_direct_absorption_percent": 30.6}, "structure": {"cell": {"a": 7.163, "c": 6.929}, "sites": [["Ni", "3e", 0.5, 0, 0], ["P", "2d", "1/3", "2/3", 0.3543], ["Se", "2d", "1/3", "2/3", 0.6555], ["Se", "6i", 0.179, 0.821, 0.1753]], "relaxed_in": "r²SCAN+rVV10", "starting_structure": "a calculated one from the Open Quantum Materials Database"}, "ground_state": {"method": "r²SCAN+rVV10", "program": "dft", "energy_above_hull_meV_per_atom": 121, "magnetic_order": "none"}, "notes_on_the_results": {"notes": ["The shift to HSE06's gap, of 0.76 eV, is probably set by d or f levels. It would then be false for the other transitions, and this spectrum far from the real one.", "Every transition is moved up by 0.76 eV, which makes the least direct gap 1.43 eV, as in HSE06. The band gap in HSE06 is 1.40 eV, and without phonons nothing is absorbed between the two.", "The transition across r²SCAN+rVV10's least direct gap, at a point near k = (0, 0, 0.33), is weak: its Kane energy 2|p|²/m is 0.26 eV, as a mean over polarisations (0.39 across c and 0.00 along c). That is summed over the 2 transitions within about 0.03 eV of the lowest. The first transition at that point whose mean Kane energy is 1 eV or more lies 1.94 eV higher.", "Some polarisation reaches 1 per μm at 1.43 eV, and at 1.61 eV all of them do, a spread of 0.18 eV. By axis, it is first reached at 1.43 eV across c and 1.61 eV along c.", "Up to 8 eV, the mean ε₂, smoothed by 0.1 eV, has peaks of 11 at 2.6 eV and 9.3 at 3.6 eV.", "Light of 589 nm lies above the direct gap, so the index there is the real part of a complex one, which we haven't tested and which can change fast with the wavelength. The mean index doesn't rise from 656 nm to 486, where it is 3.90 and 3.50, so it has no Abbe number.", "Sunlight (AM1.5G) offers 32.8 mA/cm² above the band gap of 1.40 eV, of which a film 500 nm thick on a mirror, with no reflection at its front, absorbs 30.1. With only the radiative loss of a perfect absorber with that gap, a film's efficiency would be 30.6%. That is as uncertain as the absorption near the edge.", "The shift exceeds the gap that it corrects, so the strength of the absorption near the edge is uncertain. Local fields would lower the index and the absorption most for light polarised perpendicular to its layers. In our tests on four layered semiconductors, that index less the one within the layers was 0.2 to 0.6 too high, so a large birefringence may be half the real one, and a small one many times too small or of the wrong sign.", "Spin–orbit coupling, which is left out, narrows the band gap by 0.06 eV, and may move the onsets by as much.", "The remaining notes are on the crystal's structure and ground state.", "At its size, the gap in r²SCAN+rVV10 is typically 20 to 40% too narrow, by our tests, and can be under half the real one."], "on_the_method": {"known_error": "In our test on pyrite, in which so large a shift was set by d levels, this method put the edge of absorption over 1 eV too high."}}, "run_times": {"this_property": ["HSE06 single point with band energies (13 atoms, 4×4×4 k-mesh, bands at 7 k-points): 68 s on 16 vCPUs (AMD EPYC).", "r²SCAN+rVV10 single point with independent-particle optics (13 atoms, 5×5×5 k-mesh, 168 bands, k·p interpolation between the k-points): 58 s on 4 vCPUs (AMD EPYC).", "r²SCAN+rVV10 single point with independent-particle optics (13 atoms, 5×5×5 k-mesh, 1 k-point for the optics, 35 empty bands): 27 s on 4 vCPUs (AMD EPYC).", "Together these used 24 vCPU-minutes."]}}